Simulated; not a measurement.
{"film": "ZrSi2", "face": "ZrSi₂(021)", "precursor": "ZrBr4", "co_reactants": ["Si3H8"], "about": "A calculated cycle of thermal atomic layer deposition (ALD), in growth on one face of the film itself, so it says nothing of nucleation on another material. Its values are calculated, and use a measurement only where they say so. The precursor and the process may never have been tried, and volatility wasn't calculated. * marks an adsorbed species, (g) a gas and (s) a solid. Formulas show which atoms are joined, and no multiple bonds.", "caveat": "In rev-vdW-DF2's tests of this slab with Cl, CO and an adatom, a finer k-mesh than the energies' moved an energy of adsorption by up to 0.02 eV (1.3%), a wider cell (where the site was the same) by 0.03 eV (2.3%), and more held layers by 0.10 eV (7.1%), where the percentages are of those energies' mean size. By rev-vdW-DF2's static energies this ending would take up more Si even at the film's Si-poor limit, so a lone fragment here binds to a face that would probably be partly covered.", "series": ["Thermal ALD on ZrSi₂(021) with Si3H8, in which the metal's precursor changes", "Thermal ALD on ZrSi₂(021) from ZrBr4, in which the co-reactant changes", "Thermal ALD from ZrBr4 and Si3H8, in which the film or its face changes"], "conditions": "ZrBr4 at 10 Pa for 2 s, then Si3H8 at 100 Pa for 10 s, each followed by 5 s in vacuum.", "method": {"slab": "The slab was cut from the crystal at rev-vdW-DF2's lattice (a = 3.698, b = 14.789, c = 3.674 Å), and is 8.9 Å thick, with its lowest 56% of atoms held and Si outermost. In rev-vdW-DF2 it had the lowest surface energy, by only 2.8%, of 36 endings of 9 low-index faces that aren't polar, each in its smallest cell, at chemical potentials midway between those of the film's equilibria with its two neighbouring solids.", "dft": "Plane-wave PAW DFT in our DFT code. Each adsorbed fragment and each step was calculated alone on a slab about 11 to 14 Å wide. Learned potentials proposed poses and paths, and rev-vdW-DF2 gave the structures and the adsorbates' harmonic vibrations. r²SCAN+rVV10, optB88-vdW and RPBE are single points on those. optB88-vdW is close kin to rev-vdW-DF2, so their agreement shows little. RPBE has no dispersion, and can leave a molecule unbound on those structures, which acts as a false barrier to its landing, so its kinetics means little for bulky precursors.", "network": "The steps were listed by rule: the loss of each ligand, the scissions of small fragments, chosen transfers of H and of ligands, and the ways to volatile products. A step outside that list may be faster. A metal complex or silane that any of our cycles doses is taken only in the pose in which it lands, even where a step makes it on the face. Some have a form that is lower by 0.2 to about 2 eV, so such a step can be far too slow.", "rates": "Harmonic transition-state theory, on the adsorbates' own modes less a saddle's lowest, with those under 50 cm⁻¹ raised to that, and ideal gases with their full entropy. There's no tunnelling, and equivalent paths count once. Diffusion and a molecule's landing in its adsorbed state are assumed to have no barrier. An atom joins or leaves a solid, with no barrier, as a bare adatom. On a flat face a lone one usually lies well above the solid, so the last ligand may leave more easily at a real step or island. A metal atom can also do so with one of the face's O, as at a kink, and in a further run with one halogen. Either can give etching, which may or may not be real. Where DFT's layers of a compound film's own elements, or of Al or Zn, gather into islands, atoms also pass straight between those and the solids, which can speed etching as well as growth, though a step's values are a lone adatom's. Other atoms first have to leave theirs.", "simulation": "Our own mean-field rate equations, with 15 sites a nm² and nothing fitted to measurements, ran from the clean face for up to 100 cycles. Residues can go on building up for thousands, so even a growth that isn't marked as still changing may later fall, or stop. By-products never return, one with a metal, Si or B but no C or H leaves no faster than its vapour pressure in that functional allows (where it isn't also a reactant, and the calculated solids and 100 Pa of O2 can make it up; RPBE's is often many powers of ten above the others', and can give false etching), and the face keeps its structure. In a cycle, residues stay on top and block the face, and a solid that their chemical potentials favour is only noted. The precursor was also run by itself, on the steps that all its cycles on this face share, and once more with its metal's carbides, nitrides, oxides and phosphides free to grow and one atomic layer of the film within reach. Any carbon of its own can also become graphite, with no barrier, in a third such run, and in no other. In those three its own O, and its N except on a nitride, are crowded as its other fragments are. No other solid has a surface of its own, so the model can miss the growth of an oxide that ends a real window. The cycles ended sooner only where they repeated exactly, or were very slow to integrate. Any others are marked as still changing if their deposit varied by over 5% plus 0.005 atoms a nm² in the last 30, unless they swing. A swing's mean can depend on the time steps. The metal and each calculated compound of the film's two elements can grow, with no barrier to nucleation or to mixing, though a bare metal atom reaches a compound only through its pure solid, and one atomic layer of the earlier film can react in each cycle, or in the whole of a reactant's run by itself. Many windows rest on that depth. Si or B that nothing takes up stays adsorbed, so its dose limits itself by assumption. Bare foreign adatoms that are under 1e-20 a site name no solid, unless the face also holds islands of them, or bare carbon chains.", "crowding": "A fragment's binding weakens as in DFT's layers of it, or of one with the same two or more atoms other than H, and steeply beyond the densest, which a small cell can make too sharp for a large ligand. Any other, and NH3, is raised by the layer's spreading pressure times its van der Waals footprint, and if it's volatile by at most its binding. Any attraction in DFT's layers is left out, unless single atoms gather into islands. A gas with a calculated vapour pressure counts as volatile above 1e-4 Pa, a sharp switch that can itself start or stop the growth. Only this cycle's own layers lend their curves, so another cycle on this face may crowd the same fragment differently. A molecule that may lie on top of the layer takes almost no room, so one that evaporates slowly can pile up past a layer. A metal complex's saddle is raised as its reactants are, and any other by the mean of its two sides. There are no hydrogen bonds between unlike species, so NH3 and H2O are hindered too much. In 5678 of our rev-vdW-DF2 calculations of a fragment or a saddle in a layer of another, made after this rule was chosen, the mean rise was 0.52 eV, and 0.80 eV by this rule, whose mean error was 0.50 eV (77% of the rises' mean size). 40% of those layers were of O, CO, Cl or F, and 75% on pure metals. A full layer can jam, since a step's products need their whole size in it, which can give a false lack of growth. Growth can be very sensitive to those sizes: making one residue 7% smaller cut one cycle's a hundredfold, and giving fragments that differ only in H their own sizes, in place of one, moved some onsets by over 200 K, in several functionals alike. The model also assumes that H crowds only H, that bare metal atoms crowd only each other, that a co-reactant's own O, N, halogen, Si, B, Al or Zn species crowd only each other (but for O beside a halide or oxide precursor), and that all the rest crowd each other. In DFT's layers those groups do crowd each other. The assumption stands in for a real layer's defects and for reactions on top of it, so the groups' amounts can add up to more than a real face holds. One further run has a single group."}, "checks_against_measurements": ["This model missed our pass mark against published processes (70% of each outcome right, and temperatures within 50 K, better than guessing their median and 75% in order). So did an earlier version, whose cases guided its changes. It ran at its own doses, on flat faces, and is fitted to no case, but wasn't built blind to any. Growth counted, self-limited or not, at any temperature that the paper tried, unless one foreign solid stayed favoured. The figures are rev-vdW-DF2's. Its new cases are too few for a pass. Of 6 processes that grew the metal, it grew it in 3, but all of those are just old cases with one more dose. In 6 that grew an oxide or a nitride, it grew no metal, but nothing else either. For 7 precursors, its temperatures of decomposition were a mean 219 K from the published ones (42% of the absolute temperature; +162 K with its sign), or 120 K (23%; +40 K) if their carbon can become graphite, against 85 K for guessing their median. Many of the published ones are only upper bounds, and one is disputed. On the old cases, which are no test of the changes, it grew the metal in 19 of the 24 that did (RPBE in 4, and rev-vdW-DF2 in 2 if every adsorbate crowds every other), and wrongly in 3 of the 11 that didn't. It was off by 78 K (16%; +58 K) in 18 lowest reported temperatures of growth, against 47 K for guessing, and by 267 K (50%; +255 K) in 8 of decomposition, or 126 K (24%; +37 K) with graphite, against 86 K. Temperatures outside 50 to 650 °C count as those ends, and without graphite 9 of the 15 precursors didn't decompose below 650 °C. Most of the processes that grew the metal burn the ligands of Ru, Rh or Ir, and none confirms the model's growth from a chloride, or of a silicide or an aluminide.", "The model also missed our pass mark on published processes for Co, Cu, Ni, Pt, W and four nitrides, with no silicide or aluminide among them. They were listed beforehand, but the model was then changed after runs on closely related cycles, and a few weren't calculated. In rev-vdW-DF2 it grew the metal in 13 of 15 that did (7 if every adsorbate crowds every other, and 4 in RPBE), though two of those were only a Cu precursor's own decomposition. The count stayed at 13 until more of nitrogen's steps were added, which made it 14, but that came after these results had been seen, so the gain is no test. It grew the metal in just 2 of 12 more that had been set aside as poorer tests. It grew a conducting nitride in 2 of 10 that did, and only from 450 °C. Of 28 that gave an oxide, another nitride or nothing, it wrongly grew the conductor in 11 (4 with that crowding), and nothing in 14. With O₂ or O₃ as the only co-reactant, all 12 processes of Co, Cu, Ni and W really gave oxides, but it gave the metal in 7. It was off by a mean 122 K (23% of the absolute temperature; +89 K with its sign) in 11 lowest reported temperatures of growth, most of all on the nitrides, against 79 K for guessing their median. In 11 temperatures of decomposition, many only bounds and none on Cu or Ni, it was off by 264 K (51%; +264 K), or 135 K (26%; +84 K) with graphite, against 66 K. Those figures count as 650 °C the 2 that didn't grow below that, and the 7 that didn't decompose (1 with graphite).", "Against the tabulated enthalpies of 26 whole reactions of 12 precursors (halides, carbonyls and RuO₄), for each molecule of precursor, the mean absolute error was 1.57 eV (47% of the mean size) in rev-vdW-DF2, 1.59 (47%) in r²SCAN+rVV10, 1.94 (57%) in optB88-vdW and 1.76 (52%) in RPBE. Every one was too far uphill in every method, so the methods' spread doesn't show this error. VASP repeated three of them in all but RPBE, and was a further 0.05 to 0.36 eV uphill (2% to 13% of the error). In rev-vdW-DF2, 93 differences between them of over 0.3 eV (5.1 on average) were 15% off, and 95% had the right sign. So rev-vdW-DF2 missed our pass mark (0.5 eV and 15%). For 3 that burn two precursors' ligands, the mean absolute error was 5.53 eV (8.9% of the mean size) in rev-vdW-DF2, 4.46 (7.1%) in r²SCAN+rVV10, 5.67 (9.1%) in optB88-vdW and 4.88 (7.8%) in RPBE. So rev-vdW-DF2 missed our pass mark (the same).", "Against 15 barriers of small molecules on Ru, Rh, Ir and NiAl, derived from measurements (three are those of functionals that match molecular beams, one of them RPBE), the mean absolute error was 0.41 eV (46% of the mean size) in rev-vdW-DF2, 0.50 (55%) in r²SCAN+rVV10, 0.35 (39%) in optB88-vdW and 0.16 (18%) in RPBE. On average rev-vdW-DF2 put the 7 from the gas 0.56 eV (77%) too low, the 5 splittings on the surface 0.29 eV (31%) too low and the 3 recombinations 0.28 eV (22%) too high. In rev-vdW-DF2, 29 differences between them of over 0.2 eV (0.87 on average) were 58% off, and 86% had the right sign. So rev-vdW-DF2 missed our pass mark (0.2 eV and 25%, with differences under 50% off and 85% right in sign). RPBE met it. Trends between faces are barely tested. No measured case had a halogen, a precursor or a large ligand, or was on Mo or a silicide.", "Against 9 binding energies of H, O and small molecules on Ru, Rh and Ir, derived from measurements, the mean absolute error was 0.33 eV (29% of the mean size) in rev-vdW-DF2, 0.49 (43%) in r²SCAN+rVV10, 0.33 (29%) in optB88-vdW and 0.29 (25%) in RPBE. In rev-vdW-DF2, all of them were too strong. RPBE's error is mostly that of NH₃ and two alkanes, which it binds too weakly or not at all. In rev-vdW-DF2, 7 differences between them of over 0.2 eV (0.61 on average) were 25% off, and 100% had the right sign. So rev-vdW-DF2 missed our pass mark (0.2 eV and 25%, with differences under 50% off and 85% right in sign). Trends between faces are barely tested. No measured case had a halogen, a precursor or a large ligand, or was on Mo or a compound."], "this_network": {"fragments": 31, "steps": {"with a saddle": 37, "with no saddle on their lowest proposed path": 1, "with an estimated top": 4, "dropped, since a fragment of theirs falls apart by itself": 1}, "layers": 6}, "how_steps_are_given": "Each functional's list is the reaction energy and the barrier (electronic, in eV), and log10 of the rate constant per second at 200, 300 and 400 °C. All are for the bare face, and count from reactants that lie apart, so crowding changes them. A rate is the constant times each reactant's coverage, and a landing's is for one site at its dose's pressure. The bonds and the prefactor are rev-vdW-DF2's, and the prefactor goes with the electronic barrier at 300 °C. The lists of fastest steps rank only scissions, chosen transfers and desorption, and not additions or most other reverse steps, which may be faster.", "cycle": {"simulation": "rev-vdW-DF2's at 400 °C", "outcome": "self-limited growth", "its last cycle's balance for each Zr atom, to two figures, without traces but with side reactions, which an endless supply of gas can make huge": "ZrBr4(g) + 1.3 Si3H8(g) → ZrSi2(s) + 2 SiBr2(g) + 5.3 H2(g)", "route": "One closed route along that cycle's net flows, for one unit of ZrSi2. Others run beside it, so its net reaction needn't be the balance.", "net": {"reaction": "ZrBr4(g) + 4/3 Si3H8(g) → ZrSi2(s) + 2 SiBr2(g) + 16/3 H2(g)", "electronic energy, and free energy at 200, 300 and 400 °C with each gas at 1 bar, in eV": {"rev-vdW-DF2": [2.45, -0.45, -0.99, -1.53], "r²SCAN+rVV10": [3.36, 0.46, -0.08, -0.63], "optB88-vdW": [2.9, 0.0, -0.54, -1.09], "RPBE": [3.1, 0.2, -0.34, -0.88]}, "agreement": "The functionals agree on the sign at 300 °C, where they differ by up to 0.91 eV, or 187% of its mean size."}, "doses": [{"dose": "ZrBr4", "sum": "ZrBr4(g) + 4 Si* → ZrSi2(s) + 2 SiBr2(g)", "steps": [{"step": "ZrBr4(g) → ZrBr4*", "rev-vdW-DF2": [-1.75, 0.0, 3.6, 3.6, 3.5], "r²SCAN+rVV10": [-1.73, 0.0, 3.6, 3.6, 3.5], "optB88-vdW": [-1.71, 0.0, 3.6, 3.6, 3.5], "RPBE": [-0.05, 0.0, -1.3, -1.1, -1.0]}, {"step": "ZrBr4* + Si* → ZrBr3* + SiBr*", "rev-vdW-DF2": [-0.41, 0.31, 9.3, 9.9, 10.3], "r²SCAN+rVV10": [-0.46, 0.35, 8.9, 9.6, 10.0], "optB88-vdW": [-0.28, 0.31, 9.2, 9.8, 10.2], "RPBE": [-0.54, 0.47, 7.6, 8.4, 9.1], "bonds_at_the_saddle": "Zr–Br 3.19 Å, Br–Si 3.28 Å", "log10_prefactor": 12.6}, {"step": "ZrBr3* → ZrBr2* + Br*", "rev-vdW-DF2": [-0.07, 0.67, 5.6, 6.9, 7.8], "r²SCAN+rVV10": [-0.16, 0.77, 4.6, 6.0, 7.0], "optB88-vdW": [-0.05, 0.69, 5.4, 6.7, 7.6], "RPBE": [-0.26, 0.67, 5.6, 6.8, 7.7], "bonds_at_the_saddle": "Zr–Br 3.55 Å", "log10_prefactor": 12.8}, {"step": "ZrBr2* → ZrBr* + Br*", "rev-vdW-DF2": [0.05, 0.73, 4.9, 6.2, 7.2], "r²SCAN+rVV10": [0.0, 0.84, 3.7, 5.2, 6.3], "optB88-vdW": [0.07, 0.74, 4.8, 6.1, 7.1], "RPBE": [0.0, 0.77, 4.5, 5.9, 6.9], "bonds_at_the_saddle": "Zr–Br 3.17 Å", "log10_prefactor": 12.6}, {"step": "ZrBr* → Zr* + Br*", "rev-vdW-DF2": [0.58, 1.1, 0.6, 2.6, 4.1], "r²SCAN+rVV10": [0.59, 1.26, -1.1, 1.2, 2.9], "optB88-vdW": [0.66, 1.17, -0.1, 2.1, 3.6], "RPBE": [0.82, 1.42, -2.8, -0.1, 1.7], "bonds_at_the_saddle": "Zr–Br 3.37 Å", "log10_prefactor": 12.3}, {"step": "Br* + Si* → SiBr*", "rev-vdW-DF2": [0.46, 0.94, 2.5, 4.3, 5.5], "r²SCAN+rVV10": [0.5, 1.15, 0.4, 2.5, 4.0], "optB88-vdW": [0.5, 0.94, 2.6, 4.3, 5.6], "RPBE": [0.21, 0.98, 2.2, 4.0, 5.3], "bonds_at_the_saddle": "Si–Br 2.69 Å", "log10_prefactor": 12.6}, {"step": "SiBr* + Br* → SiBr2*", "times": "2", "rev-vdW-DF2": [0.97, 1.12, 0.7, 2.8, 4.2], "r²SCAN+rVV10": [1.02, 1.28, -1.0, 1.3, 3.0], "optB88-vdW": [0.88, 1.06, 1.2, 3.2, 4.6], "RPBE": [0.91, 1.12, 0.6, 2.7, 4.2], "bonds_at_the_saddle": "Si–Br 2.55 Å", "log10_prefactor": 12.6}, {"step": "SiBr2* → SiBr2(g)", "times": "2", "rev-vdW-DF2": [2.38, 2.38, -7.5, -3.2, -0.3], "r²SCAN+rVV10": [2.77, 2.77, -11.6, -6.6, -3.2], "optB88-vdW": [2.33, 2.33, -6.9, -2.8, 0.1], "RPBE": [1.65, 1.65, 0.3, 3.2, 5.2], "log10_prefactor": 17.7}, {"step": "Zr* → Zr(s)", "reaction_energy_eV": {"rev-vdW-DF2": 0.42, "r²SCAN+rVV10": 0.54, "optB88-vdW": 0.37}}, {"step": "1/2 Zr(s) + Si* → 1/2 ZrSi2(s)", "times": "2", "reaction_energy_eV": {"rev-vdW-DF2": -0.78, "r²SCAN+rVV10": -0.8, "optB88-vdW": -0.73, "RPBE": -0.72}}]}, {"dose": "Si3H8", "sum": "4/3 Si3H8(g) → 16/3 H2(g) + 4 Si*", "steps": [{"step": "Si3H8(g) → Si3H8*", "times": "4/3", "rev-vdW-DF2": [-0.81, 0.0, 4.9, 4.9, 4.8], "r²SCAN+rVV10": [-0.77, 0.0, 4.9, 4.9, 4.8], "optB88-vdW": [-0.83, 0.0, 4.9, 4.9, 4.8], "RPBE": [0.35, 0.35, -4.2, -3.4, -2.7]}, {"step": "Si3H8* → SiH3SiHSiH3* + H*", "times": "4/3", "rev-vdW-DF2": [-1.37, 0.0, 13.0, 13.1, 13.1], "r²SCAN+rVV10": [-1.53, 0.0, 13.0, 13.1, 13.1], "optB88-vdW": [-1.25, 0.11, 11.7, 11.8, 11.8], "RPBE": [-1.37, 0.13, 11.5, 11.5, 11.6], "bonds_at_the_saddle": "Si–H 2.20 Å", "log10_prefactor": 13.1}, {"step": "SiH3SiHSiH3* → SiH3SiH* + SiH3*", "times": "4/3", "rev-vdW-DF2": [-0.92, 8.3, 9.1, 9.6], "r²SCAN+rVV10": [-1.02, 0.42, 8.5, 9.3, 9.8], "optB88-vdW": [-0.8, 0.54, 7.2, 8.2, 8.9], "RPBE": [-0.63, 0.5, 7.7, 8.6, 9.2], "bonds_at_the_saddle": "Si–Si 3.15 Å", "log10_prefactor": 13.0}, {"step": "SiH3SiH* → SiH3* + SiH*", "times": "4/3", "rev-vdW-DF2": [-0.68, 0.54, 7.3, 8.3, 9.0], "r²SCAN+rVV10": [-0.87, 0.53, 7.4, 8.4, 9.1], "optB88-vdW": [-0.69, 0.56, 7.1, 8.1, 8.9], "RPBE": [-0.78, 0.43, 8.4, 9.3, 9.8], "bonds_at_the_saddle": "Si–Si 2.57 Å", "log10_prefactor": 13.1}, {"step": "SiH3* → SiH2* + H*", "times": "8/3", "rev-vdW-DF2": [-0.27, 0.48, 8.3, 9.1, 9.6], "r²SCAN+rVV10": [-0.37, 0.5, 8.2, 9.0, 9.5], "optB88-vdW": [-0.17, 0.59, 7.2, 8.2, 8.8], "RPBE": [-0.21, 0.56, 7.5, 8.4, 9.1], "bonds_at_the_saddle": "Si–H 2.18 Å", "log10_prefactor": 13.3}, {"step": "SiH2* → SiH* + H*", "times": "8/3", "rev-vdW-DF2": [-0.47, 0.27, 10.9, 11.3, 11.6], "r²SCAN+rVV10": [-0.57, 0.28, 10.8, 11.3, 11.6], "optB88-vdW": [-0.46, 0.3, 10.6, 11.1, 11.4], "RPBE": [-0.48, 0.26, 11.0, 11.4, 11.7], "bonds_at_the_saddle": "Si–H 2.05 Å", "log10_prefactor": 13.7}, {"step": "SiH* → Si* + H*", "times": "4", "rev-vdW-DF2": [-0.23, 0.49, 8.5, 9.3, 9.8], "r²SCAN+rVV10": [-0.21, 0.64, 6.9, 7.9, 8.7], "optB88-vdW": [-0.22, 0.51, 8.2, 9.1, 9.7], "RPBE": [-0.18, 0.52, 8.1, 8.9, 9.6], "bonds_at_the_saddle": "Si–H 2.09 Å", "log10_prefactor": 13.6}, {"step": "2 H* → H2*", "times": "16/3", "rev-vdW-DF2": [0.97, 1.3, 0.1, 2.5, 4.1], "r²SCAN+rVV10": [1.15, 1.46, -1.6, 1.0, 2.9], "optB88-vdW": [0.96, 1.33, -0.2, 2.1, 3.8], "RPBE": [0.93, 1.29, 0.2, 2.5, 4.1], "bonds_at_the_saddle": "H–H 1.20 Å", "log10_prefactor": 13.8}, {"step": "H2* → H2(g)", "times": "16/3", "rev-vdW-DF2": [0.14, 0.14, 13.0, 13.1, 13.1], "r²SCAN+rVV10": [0.17, 0.17, 13.0, 13.1, 13.1], "optB88-vdW": [0.11, 0.11, 13.0, 13.1, 13.1], "RPBE": [-0.06, 0.0, 13.0, 13.1, 13.1], "log10_prefactor": 14.3}]}]}, "competing_reactions": {"fastest_steps_of_each_reactant_and_ligand": {"ZrBr4*": [{"step": "ZrBr4* + Si* → ZrBr3* + SiBr*", "values": "as above"}, {"step": "ZrBr4* → ZrBr3* + Br*", "rev-vdW-DF2": [-0.87, 0.31, 9.3, 9.9, 10.3], "r²SCAN+rVV10": [-0.97, 0.23, 10.1, 10.5, 10.8], "optB88-vdW": [-0.78, 0.29, 9.5, 10.0, 10.4], "RPBE": [-0.75, 0.18, 10.7, 11.0, 11.2], "bonds_at_the_saddle": "Zr–Br 3.45 Å", "log10_prefactor": 12.6}, {"step": "ZrBr4* → ZrBr4(g)", "rev-vdW-DF2": [1.75, 1.75, -0.2, 2.9, 5.0], "r²SCAN+rVV10": [1.73, 1.73, 0.0, 3.0, 5.1], "optB88-vdW": [1.71, 1.71, 0.2, 3.2, 5.3], "RPBE": [0.05, 0.05, 13.0, 13.1, 13.1], "log10_prefactor": 18.2}], "Si3H8*": [{"step": "Si3H8* → SiH3SiHSiH3* + H*", "values": "as above"}, {"step": "Si3H8* → SiH3SiH2SiH2* + H*", "rev-vdW-DF2": [-1.41, 0.17, 11.6, 11.8, 12.0], "r²SCAN+rVV10": [-1.62, 0.17, 11.7, 11.9, 12.0], "optB88-vdW": [-1.33, 0.25, 10.8, 11.1, 11.4], "RPBE": [-1.33, 0.24, 10.9, 11.2, 11.4], "bonds_at_the_saddle": "Si–H 1.83 Å", "log10_prefactor": 13.3}, {"step": "Si3H8* → SiH3SiH2* + SiH3*", "rev-vdW-DF2": [-1.77, 0.1, 11.3, 11.4, 11.5], "r²SCAN+rVV10": [-1.96, 0.07, 11.7, 11.7, 11.7], "optB88-vdW": [-1.62, 0.2, 10.3, 10.6, 10.8], "RPBE": [-1.59, 0.23, 10.0, 10.3, 10.5], "bonds_at_the_saddle": "Si–Si 2.37 Å", "log10_prefactor": 12.3}, {"step": "Si3H8* → Si3H8(g)", "rev-vdW-DF2": [0.81, 0.81, 9.8, 11.1, 12.0], "r²SCAN+rVV10": [0.77, 0.77, 10.1, 11.4, 12.3], "optB88-vdW": [0.83, 0.83, 9.6, 11.0, 11.9], "RPBE": [-0.35, 0.0, 13.0, 13.1, 13.1], "log10_prefactor": 18.2}]}, "the_precursor_alone": {"about": "One dose and purge of the precursor on the clean face at 400 °C, in rev-vdW-DF2's simulation.", "gases_given_off_less_taken_up_per_nm2": {"ZrBr4(g)": -0.76}, "left_on_each_nm2": {"Si*": 4.2, "Br*": 3.0}, "one_of_its_routes": "ZrSi2(s) + ZrBr4(g) → 2 ZrSi(s) + 4 Br*", "steps": [{"step": "ZrBr4(g) → ZrBr4*", "values": "as above"}, {"step": "ZrBr4* → ZrBr3* + Br*", "values": "as above"}, {"step": "ZrBr3* → ZrBr2* + Br*", "values": "as above"}, {"step": "ZrBr2* → ZrBr* + Br*", "values": "as above"}, {"step": "ZrBr* → Zr* + Br*", "values": "as above"}, {"step": "Zr* → Zr(s)", "values": "as above"}, {"step": "ZrSi2(s) → ZrSi(s) + Si*", "times": "2", "reaction_energy_eV": {"rev-vdW-DF2": -0.1, "r²SCAN+rVV10": -0.19, "optB88-vdW": -0.13, "RPBE": -0.17}}, {"step": "1/2 Zr(s) + Si* → 1/2 ZrSi2(s)", "times": "2", "values": "as above"}]}, "by_thermodynamics": {"about": "Each reactant's most favourable overall reaction by itself or with the film, whatever its rate, among the calculated solids and this network's gases, by rev-vdW-DF2's free energy at 300 °C.", "ZrBr4": "none", "Si3H8": {"reaction": "Si3H8(g) → 3 Si(s) + 4 H2(g)", "electronic energy, and free energy at 200, 300 and 400 °C with each gas at 1 bar, in eV": {"rev-vdW-DF2": [-0.87, -2.29, -2.55, -2.82], "r²SCAN+rVV10": [-0.72, -2.15, -2.41, -2.68], "optB88-vdW": [-0.78, -2.2, -2.47, -2.74], "RPBE": [-0.21, -1.63, -1.89, -2.16]}, "agreement": "The functionals agree on the sign at 300 °C, where they differ by up to 0.66 eV, or 28% of its mean size."}}, "decomposition_in_the_gas": {"method": "Single points in Gaussian bases in our DFT code, on PBE0-D3(BJ) structures, for the single steps that a search with the learned potential OrbMol-v2 found likeliest. Saddles have transition-state theory's rates, and bonds that break without one a ceiling, from rejoining at every collision. The rates are for 10 Pa of the vapour in 100 Pa of N2, and are forward ones alone, so less is lost where the products rejoin. Surfaces, chains and routes of several steps aren't counted, and can be far faster. Against 5 measured rates of silanes' and aluminium alkyls' eliminations at high pressure, the rates were off by a mean factor of 18.1 in ωB97M-V, 19.8 in PBE0-D3(BJ) and 86.0 in r²SCAN-D4. As free-energy barriers, in ωB97M-V, 8 differences between them of over 0.2 eV (0.68 on average) were 29% off, and 100% had the right sign. So ωB97M-V missed our pass mark (tenfold, with differences under 50% off and 85% right in sign). No transition metal's rate was checked, nor the slowing at low pressure. These rates aren't in the simulation.", "ZrBr4": {"fastest_at_400_°C": "ZrBr4 → ZrBr3 + Br", "log10 of a ceiling on the calculated channels' forward rate per second at 200, 300 and 400 °C": {"ωB97M-V": [-26.1, -18.9, -14.0], "PBE0-D3(BJ)": [-27.4, -20.0, -14.9], "r²SCAN-D4": [-28.3, -20.7, -15.5], "ωB97M(2)": [-27.6, -20.1, -15.0], "CCSD(T)": [-27.6, -20.1, -15.0]}}, "Si3H8": {"fastest_at_400_°C": "Si3H8 → SiH3SiH + SiH4", "log10 of a ceiling on the calculated channels' forward rate per second at 200, 300 and 400 °C": {"ωB97M-V": [-6.4, -2.3, 0.6], "PBE0-D3(BJ)": [-8.8, -4.2, -1.2], "r²SCAN-D4": [-8.9, -4.2, -1.1], "ωB97M(2)": [-6.9, -2.7, 0.2], "CCSD(T)": [-7.0, -2.7, 0.2]}}}}, "simulated_growth": {"about": "Simulated every 25 °C. Growth is the metal's atoms a nm² in the last cycle, and counts from 0.15. It's unlimited, as in chemical vapour deposition, if it's over 30 or if a dose of the precursor by itself still deposits over a quarter as much after 200 to 1,900 s of it, on the shared steps, which lack any traps or routes that this cycle's add. That deposit may then still be changing, by tenfold or more. What one reactant deposits otherwise is named at about that share, and etching is a net loss of the metal. Such rates assume an endless supply of gas. Self-limited growth needn't be saturated, since the cycle may clear the residues that stop a reactant by itself. A window is where growth is self-limited, the metal's share of the deposit is within 9 at.% of the film's, the precursor doesn't go on depositing with its residues, and no foreign solid is named. One is named only if it's favoured at the end of every dose (in unlimited growth, of the precursor's), among the elements and the incomplete set of compounds, nearly all binary, that were calculated. The face also has to hold over one atom a nm² of each of its foreign elements, even if only in whole ligands, so a solid may be favoured within a window too. Of several, the one that gains most for each of its atoms is named, though another may be more stable. All four functionals put every checked deposition from a halide, a carbonyl or RuO4 too far uphill, by about half of its enthalpy's mean size, so a lack of growth, or etching, may be false even where they agree.", "doubt": "Whether rev-vdW-DF2 has a window rests on which adsorbates are assumed to crowd each other.", "rev-vdW-DF2": {"°C": [100, 150, 200, 250, 300, 350, 400], "Zr in a cycle": [0, 0, 0.0054, 0.045, 0.077, 0.12, 0.59], "Si in a cycle": [0, 0, 0.011, 0.089, 0.15, 0.24, 1.2], "Zr from the precursor alone": [0, 0, 0.028, 0, 0, 0, 0], "at_350_°C_where_the_cycles_give_no_growth": {"left_on_each_nm2": {"Si*": 16, "Br*": 3.3}, "most_limiting_step": "SiBr2* → SiBr2(g), in the dose and purge of ZrBr4. Its barrier on the bare face is 2.38 eV. Made ten times faster both ways, it raises the growth a few cycles later from 0.12 to 0.31, the most of 10 tried that pile up no residue. Over the last 20 of 200 more cycles the mean growth is 0.31 with that haste, and 0.12 without."}}, "r²SCAN+rVV10": {"outcomes": {"50 to 425 °C": "no growth of ZrSi2", "450 to 650 °C": "self-limited growth"}, "°C": [100, 150, 200, 250, 300, 350, 400], "Zr in a cycle": [0, 0, 0, 0, 0, 0.01, 0.029], "Si in a cycle": [0, 0, 0.005, 0, 0.0061, 0.02, 0.058], "Zr from the precursor alone": [0, 0, 0, 0.023, 0, 0, 0], "at_400_°C_where_the_cycles_give_no_growth": {"left_on_each_nm2": {"Si*": 16, "Br*": 3.3}, "most_limiting_step": "SiBr2* → SiBr2(g), in the dose and purge of ZrBr4. Its barrier on the bare face is 2.77 eV. Made ten times faster both ways, it raises the growth a few cycles later from 0.029 to 0.091, the most of 10 tried that pile up no residue. Over the last 20 of 200 more cycles the mean growth is 0.091 with that haste, and 0.029 without."}}, "optB88-vdW": {"°C": [100, 150, 200, 250, 300, 350, 400], "Zr in a cycle": [0, 0, 0, 0.032, 0.06, 0.089, 0.35], "Si in a cycle": [0, 0, 0.0069, 0.063, 0.12, 0.18, 0.7], "Zr from the precursor alone": [0, 0, 0.017, 0.017, 0, 0, 0], "at_350_°C_where_the_cycles_give_no_growth": {"left_on_each_nm2": {"Si*": 16, "Br*": 3.3}, "most_limiting_step": "SiBr2* → SiBr2(g), in the dose and purge of ZrBr4. Its barrier on the bare face is 2.33 eV. Made ten times faster both ways, it raises the growth a few cycles later from 0.089 to 0.2, the most of 12 tried that pile up no residue. Over the last 20 of 200 more cycles the mean growth is 0.2 with that haste, and 0.089 without."}}, "RPBE": {"outcomes": {"50 to 650 °C": "no growth of ZrSi2"}, "°C": [100, 150, 200, 250, 300, 350, 400], "Zr in a cycle": [0, 0, 0, 0, 0, 0, 0], "Si in a cycle": [0, 0, 0, 0, 0, 0, 0], "Zr from the precursor alone": [0, 0, 0, 0, 0, 0, 0], "at_400_°C_where_the_cycles_give_no_growth": {"left_on_each_nm2": {"Si*": 6.5, "Br*": 0.56}, "most_limiting_step": "SiBr2* → SiBr2(g), in the dose and purge of Si3H8. Its barrier on the bare face is 1.65 eV. Made ten times faster both ways, it raises the growth a few cycles later from -9.2e-05 to 0.0038, the most of 18 tried that pile up no residue. Over the last 20 of 200 more cycles the mean growth is 0.0022 with that haste, and -9.1e-05 without."}}, "rev-vdW-DF2, if every adsorbate crowds every other": {"50 to 400 °C": "no growth of ZrSi2", "425 to 625 °C": "self-limited growth", "650 °C": "self-limited growth; a dose converts or removes nearly all of the main solid within reach, so the amounts may depend on that assumed depth"}}, "one_simulated_cycle": {"about": "Cycle 4 of rev-vdW-DF2's simulation at 400 °C, on each nm². Only the largest amounts are given.", "doses": [{"dose": "ZrBr4", "gases_given_off_less_taken_up": {"SiBr2(g)": 0.87, "ZrBr4(g)": -0.59}, "left_after_its_purge": {"Si*": 14, "Br*": 3.3, "SiBr*": 0.58}, "change_in_solids": {"ZrSi2(s)": 0.59}}, {"dose": "Si3H8", "gases_given_off_less_taken_up": {"H2(g)": 3.1, "Si3H8(g)": -0.78, "SiBr2(g)": 0.3}, "left_after_its_purge": {"Si*": 16, "Br*": 3.3}, "change_in_solids": {}}]}, "simulated_window_up_to_400_°C": {"rev-vdW-DF2": "375 to 400 °C", "r²SCAN+rVV10": "none", "optB88-vdW": "375 to 400 °C", "RPBE": "none", "agreement": "The functionals disagree on whether there is one.", "rev-vdW-DF2, if every adsorbate crowds every other": "none", "rev-vdW-DF2, if a metal atom can join or leave the film with one halogen, as at a kink": "350 to 400 °C"}}